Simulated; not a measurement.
{"formula": "CdI2", "space_group": "P3m1", "property": "phonon spectrum", "method": {"name": "harmonic phonons by finite displacements in r²SCAN+rVV10", "program": "The DFT code for the forces and phonopy 4.13 for the interpolation, with our own scripts for the force constants and sums", "known_error": "In our tests of r²SCAN on insulators without moments, the highest optical frequency at Γ, without any longitudinal shift, was typically 1.3% from the measured one (91 crystals) and the entropy at 298 K 1.2% (62), with nine in ten within about 6 and 4%, but one soft polar mode was 30% too low."}, "notes": ["The force constants are from frozen waves at 4 distinct wavevectors, on a superlattice that is at least 8 Å across.", "The LO–TO splitting is from Born charges and ε∞ found by perturbation theory with r²SCAN.", "The sums over the modes are given whether or not the crystal survives to each temperature, and leave out anharmonicity and thermal expansion.", "An instability between the calculated wavevectors could be missed, as could a weak one to a uniform strain.", "The Debye temperature is that of a Debye spectrum with the same mean frequency, and can lie far from the usual one, which rests on the sound waves.", "The dispersion's lines are in the reciprocal axes of the conventional cell, and run from Γ up to the wave that doubles the primitive cell. A point with * is interpolated, which is least sure for the lowest branches, and can make a real mode imaginary. At ζ = 0 the longitudinal modes have their shift for that direction. On a superlattice under 10 Å across, a low mode with * can be off by half or more, as one was in our test of HfVGe. Here the interpolation may well make the lowest modes too soft.", "Wavevectors q are in the reciprocal axes of the conventional cell.", "The values leave out spin–orbit coupling.", "The remaining notes are on the crystal's structure and ground state.", "The gap of a halide in r²SCAN+rVV10 is typically 25 to 35% too narrow, by our tests.", "With spin–orbit coupling a gap in r²SCAN+rVV10 is usually too narrow, so it needn't be nearer the real one than the gap without."], "caution": "Some of these results are doubtful; see the notes after them.", "structure": {"cell": {"a": 4.247, "c": 20.684}, "sites": [["Cd", "1a", 0, 0, 0], ["Cd", "1a", 0, 0, 0.3334], ["Cd", "1b", "1/3", "2/3", 0.6666], ["I", "1a", 0, 0, 0.5835], ["I", "1b", "1/3", "2/3", 0.2503], ["I", "1b", "1/3", "2/3", 0.9169], ["I", "1c", "2/3", "1/3", 0.0832], ["I", "1c", "2/3", "1/3", 0.4165], ["I", "1c", "2/3", "1/3", 0.7498]], "relaxed_in": "r²SCAN+rVV10", "starting_structure": "a calculated one from the Materials Project"}, "values": {"has_imaginary_modes": null, "highest_frequency_cm-1": 150, "optical_frequencies_at_gamma_cm-1": [14, 14, 14, 14, 28, 28, 53, 53, 53, 53, 57, 57, 85, 85, 87, 87, 87, 87, 108, 108, 112, 135, 150, 150], "frequencies_at_zone_boundary_cm-1": {"A": [8, 8, 8, 8, 16, 16, 17, 17, 32, 52, 52, 55, 55, 56, 56, 86, 86, 86, 86, 87, 87, 106, 111, 111, 150, 150, 150], "L": [40, 42, 42, 43, 44, 44, 55, 56, 60, 69, 70, 70, 78, 79, 80, 97, 99, 99, 108, 108, 109, 111, 111, 112, 133, 135, 135], "M": [40, 41, 42, 43, 43, 45, 54, 58, 59, 69, 70, 71, 78, 79, 81, 98, 98, 99, 108, 108, 109, 111, 111, 112, 133, 134, 136]}, "dispersion_cm-1": {"(ζ, 0, 0)": {"ζ = 0": [0, 0, 0, 14, 14, 14, 14, 28, 28, 53, 53, 53, 53, 57, 57, 85, 87, 87, 87, 87, 108, 108, 112, 131, 135, 150, 150], "ζ = 1/4*": [17, 23, 24, 28, 31, 32, 55, 56, 57, 57, 59, 59, 81, 86, 87, 91, 92, 93, 103, 103, 105, 115, 116, 119, 127, 130, 136], "ζ = 1/2": [40, 41, 42, 43, 43, 45, 54, 58, 59, 69, 70, 71, 78, 79, 81, 98, 98, 99, 108, 108, 109, 111, 111, 112, 133, 134, 136]}, "(ζ, ζ, 0)": {"ζ = 0": [0, 0, 0, 14, 14, 14, 14, 28, 28, 53, 53, 53, 53, 57, 57, 85, 87, 87, 87, 87, 108, 108, 112, 131, 135, 150, 150], "ζ = 1/3*": [22, 23, 24, 62, 63, 63, 63, 63, 64, 80, 81, 81, 81, 82, 83, 97, 98, 99, 102, 102, 103, 120, 120, 120, 121, 121, 121], "ζ = 1/2": [40, 41, 42, 43, 43, 45, 54, 58, 59, 69, 70, 71, 78, 79, 81, 98, 98, 99, 108, 108, 109, 111, 111, 112, 133, 134, 136]}, "(0, 0, ζ)": {"ζ = 0": [0, 0, 0, 14, 14, 14, 14, 28, 28, 53, 53, 53, 53, 57, 57, 85, 85, 87, 87, 87, 87, 108, 108, 112, 150, 150, 150], "ζ = 1/4*": [4, 4, 8, 11, 11, 16, 16, 22, 31, 52, 52, 54, 54, 57, 57, 86, 86, 86, 86, 87, 87, 107, 109, 112, 150, 150, 150], "ζ = 1/2": [8, 8, 8, 8, 16, 16, 17, 17, 32, 52, 52, 55, 55, 56, 56, 86, 86, 86, 86, 87, 87, 106, 111, 111, 150, 150, 150]}}, "density_of_states": {"bin_width_cm-1": 10, "percent_of_modes": [0, 2, 8, 5, 5, 8, 13, 9, 5, 6, 17, 9, 6, 6, 1, 0]}, "mean_frequency_cm-1": 80, "mean_frequency_by_element_cm-1": {"Cd": 83, "I": 78}, "debye_temperature_of_the_mean_frequency_K": 153, "widest_gap_cm-1": 0, "zero_point_energy_meV_per_atom": 14.8, "vibrational_free_energy_meV_per_atom": {"50 K": 12, "100 K": 2, "200 K": -34, "298 K": -83, "600 K": -276, "1000 K": -592}, "vibrational_entropy_J_per_K_mol_atoms": {"50 K": 12.7, "100 K": 26.2, "200 K": 42.4, "298 K": 52.1, "600 K": 69.4, "1000 K": 82.1}, "isochoric_heat_capacity_J_per_K_mol_atoms": {"50 K": 16.2, "100 K": 22.1, "200 K": 24.2, "298 K": 24.6, "600 K": 24.9, "1000 K": 24.9}, "isochoric_specific_heat_at_298_K_J_per_g_K": 0.201, "mean_on_site_force_constant_N_per_m": {"Cd": 55, "I": 53}, "rms_displacement_along_one_axis_at_298_K_Å": null, "rms_displacement_along_one_axis_at_0_K_Å": null, "rms_displacement_by_axis_at_298_K_Å": null}, "measured": ["Measured on CdI2 (CdI2 type, P-3m1): Debye temperature 123.7 K (298 K, from elastic constants, Hill average from single-crystal constants, Brillouin scattering).", "Measured on CdI2 (phase not stated): heat capacity 80 J/(mol K), or 26.7 J/(K·mol of atoms) (single crystal, 298 K).", "Measured on CdI2 (α, hexagonal): heat capacity 80 J/(mol K).", "Measured on CdI2 (phase not stated): heat capacity 79.74 J/(mol K) (298.24 K).", "Measured on CdI2 (hexagonal): standard entropy 158.3 J/(mol K) (298 K).", "Measured on CdI2 (hexagonal): standard entropy 161.1 J/(mol K) (298 K).", "Measured on CdI2 (CdI2 type, P-3m1): standard entropy 53.7 J/(K·mol of atoms) (298 K)."], "ground_state": {"method": "r²SCAN+rVV10", "program": "dft", "energy_above_hull_meV_per_atom": 0, "magnetic_order": "none"}, "notes_on_the_results": {"notes": ["No mode is imaginary at the wavevectors that were calculated. Between them the interpolation dips to 7i cm⁻¹ in a few modes, which is probably its own error. Calculated directly at q = (1/8, 0, 0), where it gave 7i, the lowest mode is 12 cm⁻¹.", "The optical frequencies at Γ are without the shift of the longitudinal modes, which takes none above the highest.", "The zone's boundary is listed only where a wave doubles the cell. The softest mode there has 69% of its kinetic energy on I and 31% on Cd, and moves the atoms mostly perpendicular to c.", "The spectrum has no gap wider than 6 cm⁻¹.", "The displacements are unsettled and may be far off, and the sums at 50 to 200 K are less sure than the rest, since they rest on the longest waves, which the interpolation makes too soft.", "A mode at Γ or on the zone's boundary is too soft, beside the calculation's noise, to be sure of its frequency or that it's real."]}, "run_times": {"this_property": ["r²SCAN+rVV10 single point, 2 runs (9 atoms): 23 s (96 k-points) and 32 s (64 k-points) on 4 vCPUs (AMD EPYC).", "r²SCAN+rVV10 single point, 81 runs: from 11 s (9 atoms, 96 k-points) to 2.5 min (72 atoms, 8 k-points) on 16 vCPUs (AMD EPYC), summing to 60 min.", "r²SCAN DFPT permittivity and Born charges with their ground state (9 atoms, 98 k-points, further k-points of its own for the field's response): 47 s on 16 vCPUs (AMD EPYC).", "phonopy, phonon spectrum and thermal properties from given force constants (9 atoms): 2 s on 4 vCPUs (AMD EPYC).", "phonopy, phonon density of states from given force constants (9 atoms): 2 s on 4 vCPUs (AMD EPYC).", "phonopy, phonon dispersion from given force constants (9 atoms): 2 s on 4 vCPUs (AMD EPYC).", "Together these used 16 vCPU-hours."]}}